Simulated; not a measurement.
{"subject": "A step of wet etching: the Si–O bond of Si(CH₂Cl)(CH₃)₂–OSiH₃, attacked in water by water, helped by H₃PO₄, with 3 further water molecules", "context": "The cluster is a free molecule that stands for one site of a silylated oxide or low-k film, with no lattice to hold it. The etchant is met in hot phosphoric acid. Clusters and etchants are crossed systematically, so this needn't be a workable etch, and one step's rate isn't a film's etch rate.", "cluster_smiles": "C[Si:1](C)(CCl)[O:2][SiH3]", "etchant_smiles": "[OH2:3].OP(O)(O)=O", "numbered_atoms": "1 is the centre, 2 leaves it, and 3 or an atom like it attacks. Protons on N, O, S and halogens are free to move, so the names are of the starting forms.", "total_charge": 0, "method": {"search": "A learned potential (OrbMol-v2), with a correction for the solvent that we fitted to DFT, searched at random for the complexes, intermediates and saddles, with protons passing directly or by way of the other molecules. It kept only paths on which the named etchant breaks the named bond, though a water may bind the centre too, and which leave the cluster's other bonds whole. So an attack by another of the molecules, on another bond or on a capping group may be faster. Most of that search ran on a quicker network that we taught to copy the potential, which then refined the lowest. All structures are closed shells, so no path by way of radicals, or of the solid's own electrons and holes, was searched.", "structures_and_vibrations": "B3LYP-D4 in PySCF, in a C-PCM continuum of water with SMD's radii (but at least 2 Å for metals), then converged the lowest candidates, followed each saddle downhill to both its ends by relaxations in short steps, and gave the vibrations, by differences of its forces. Its basis is def2-SVP on H to F, and def2-TZVP on heavier atoms without the main groups' f functions, with diffuse functions on N, chalcogens and halogens. Every structure, vibration and energy here is from DFT or beyond. ", "energies": "Final energies are single points by PySCF, in the def2-TZVPD basis with density fitting, in SMD's continuum of water at 25 °C, with SMD18's radii for Br and I and at least 2 Å for each metal. Elements past Kr have def2's scalar-relativistic core potentials, and there is no other relativity, no spin–orbit coupling and no counterpoise correction. The second continuum is C-PCM, with 1.2 times the van der Waals radii (1.32 Å for H, and at least 2.4 Å for metals) and no surface tensions. The values in a vacuum are on the same structures. There most ions with two or more negative charges don't bind their last electrons, which only the basis holds in. CCSD(T) is a composite estimate of its basis limit in a vacuum, with ωB97M-V's solvation energy added: Hartree–Fock in quadruple zeta, MP2's correlation extrapolated from triple and quadruple zeta (both by PySCF), and Psi4's DLPNO-CCSD(T) less its local MP2 in triple zeta, with its normal cut-offs, but for a tight one on pairs and looser ones on triples. The bases are jun-cc-pV(n+d)Z for H, B to F and Al to Cl, cc-pwCVnZ for the d block, and aug-cc-pwCVnZ less its highest diffuse shell for the heavier p block, with core potentials from Cu on. The d block's outer cores and the heavier p block's d shells are correlated, and other cores are frozen. On 14 small reactions of ours, the local approximation was 0.014 eV (0.6% of their mean size) from canonical CCSD(T) on average, and at most 0.04 eV (3%), and bound every complex a little too weakly.", "charges_and_bond_orders": "Charges, Wiberg's bond orders (both in intrinsic atomic orbitals) and frontier levels are ωB97M-V's in SMD. Atoms are numbered by their lines in that point's own structure, and angles are in degrees.", "free_energies": "A free energy adds to each method's energy the zero-point and thermal terms of a rigid rotor and harmonic oscillator, with Grimme's free-rotor entropy for soft modes, at 1 mol/L. Each state is the lowest arrangement that was found for it, with no symmetry number or entropy of conformers, so values are for one bond. Changes of conformer and of hydrogen bonds, the moves of protons away from an intermediate's centre or within the reactants' and products' complexes, and a metal's uptake of water are all taken to be fast.", "barriers_and_rates": "The barrier is the largest rise in free energy along the path, from the separate reactants, their complex, or any intermediate that is reached before that rise's top. B3LYP-D4, with estimated thermal terms, judges which minima off the path are so reached. But where such a minimum seemed deep enough to raise the barrier, and its way in lay within about 30 kJ/mol of that top, ωB97M-V at 25 °C settles it for all methods. Every method's barrier is along the path that is lowest by ωB97M-V, which needn't be its own lowest. Rates are Eyring's, with no tunnelling or recrossing. The continuum is that of pure water at 25 °C at every temperature, which is a rough stand-in for a hot or concentrated bath, and its own entropy is counted in the energy. Bringing molecules together costs a gas's entropy here, so a barrier from the separate reactants probably grows too fast with temperature, by roughly 15 kJ/mol in 100 K, and these rates give no reliable activation energy."}, "known_errors": "These calculations missed their check against measurements, in every method. On 31 measured rates of molecules in water, ωB97M-V's barriers are 13 kJ/mol (17%) off on average, which is over a hundredfold in rate. It orders 49 of 53 clearly different pairs of molecules' rates rightly, but its differences are about as far off as the measured ones are large. Against 19 etch rates of Si, Ge and their compounds, each taken as one site's barrier, it's 27 kJ/mol (30%) off, and orders only 16 of 21 clear pairs rightly, so it doesn't predict selectivities. Its 22 activation energies are 30 kJ/mol (51%) too low on average. No molecule tested an oxidation, fluoride's attack on Si, or any bond of Si or Ge but Si–O, and nothing tested HfO₂, ZrO₂, a low-k film or any III–V compound but AlN. For Si–O bonds, ωB97M-V's barriers are 13 kJ/mol (19%) too high on average for four methylsiloxanes with H₃O⁺ and OH⁻, but 30 (30%) too low against six etch rates of silica. Water's own path also runs in such a bath, so a barrier above water's doesn't mean that this etchant slows the step. In our own tests, three new searches in place of the one, with an earlier and less thorough way of following them up, moved 102 barriers by 4 kJ/mol (6%) on average, 13 of them by over 10, and by at most 26. Converging and vibrating the structures again in a triple-zeta basis on every atom moved 21 smaller cases' barriers by 1.2 kJ/mol (1.4%) on average, and by at most 4. The forces leave out the grid's response. Adding it, on a finer grid, moved 34 structures' free energies by 0.3 kJ/mol on average (0.4% of a typical barrier), and by at most 3.", "separate_reactants": {"about": "The zero of every level is the cluster alone at 1 mol/L, and the etchant together with its waters at 1 mol/L, each in the continuum.", "cluster": {"centre": "Si2", "centre's_charge": 1.59, "centre's_neighbours": [{"atoms": "Si2–O6", "group": "O(Si), which leaves", "length_ang": 1.657, "bond_order": 0.73, "charge": -1.0, "hydrogen_bonds_accepted": 0}, {"atoms": "Si2–C1", "group": "CH₃", "length_ang": 1.857, "bond_order": 0.84, "charge": -0.91, "angle_from_the_leaving_atom": 108}, {"atoms": "Si2–C3", "group": "CH₃", "length_ang": 1.858, "bond_order": 0.84, "charge": -0.92, "angle_from_the_leaving_atom": 110}, {"atoms": "Si2–C4", "group": "CH₂(Cl)", "length_ang": 1.888, "bond_order": 0.77, "charge": -0.68, "angle_from_the_leaving_atom": 107}], "highest_filled_eV": -9.965, "lowest_empty_eV": 0.876}, "etchant_with_its_waters": {"molecules": "H₃PO₄ + 4 H₂O", "highest_filled_eV": -11.133}}, "mechanism": "direct: no adduct of the new group was found to lie on the path", "lowest_path_found": [{"point": "the reactants' complex", "molecules": "Si₂C₃H₁₁OCl + H₃PO₄ + 4 H₂O", "free_energy_at_25_C_kJ_per_mol": {"ωB97M-V": 23.6, "PBE0-D3(BJ)": 18.1, "r²SCAN-D4": 19.7, "LC-ωPBE-D3(BJ)": 19.7, "ωB97M-V in C-PCM": 30.0}, "energy_without_thermal_terms_by_ωB97M-V_kJ_per_mol": -37.5, "centre": "Si2", "centre's_charge": 1.56, "centre's_neighbours": [{"atoms": "Si2–O6", "group": "O(Si), which leaves", "length_ang": 1.681, "bond_order": 0.69, "charge": -0.98, "hydrogen_bonds_accepted": 1}, {"atoms": "Si2–C1", "group": "CH₃", "length_ang": 1.854, "bond_order": 0.85, "charge": -0.91, "angle_from_the_leaving_atom": 109}, {"atoms": "Si2–C3", "group": "CH₃", "length_ang": 1.854, "bond_order": 0.86, "charge": -0.9, "angle_from_the_leaving_atom": 107}, {"atoms": "Si2–C4", "group": "CH₂(Cl)", "length_ang": 1.886, "bond_order": 0.78, "charge": -0.67, "angle_from_the_leaving_atom": 108}], "imaginary_modes_counted_as_real_per_cm": ["8i"]}, {"point": "saddle 1", "what": "Between the two ends of its descents, Si2–O14 forms, Si2–O6 breaks, H29 moves from O8 to O13, H31 moves from O11 to O6, H33 moves from O14 to O16 and H37 moves from O16 to O8.", "unstable_mode_per_cm": "131i", "that_mode_mostly_changes": ["O16–H33", "O14–H33"], "free_energy_at_25_C_kJ_per_mol": {"ωB97M-V": 103.6, "PBE0-D3(BJ)": 104.9, "r²SCAN-D4": 102.7, "LC-ωPBE-D3(BJ)": 102.8, "ωB97M-V in C-PCM": 118.5}, "energy_without_thermal_terms_by_ωB97M-V_kJ_per_mol": 49.4, "centre": "Si2", "centre's_charge": 1.53, "centre's_neighbours": [{"atoms": "Si2–O6", "group": "OH(Si), which leaves", "length_ang": 2.595, "bond_order": 0.11, "charge": -0.9, "hydrogen_bonds_accepted": 0}, {"atoms": "Si2–C1", "group": "CH₃", "length_ang": 1.855, "bond_order": 0.87, "charge": -0.89, "angle_from_the_leaving_atom": 84}, {"atoms": "Si2–C3", "group": "CH₃", "length_ang": 1.855, "bond_order": 0.89, "charge": -0.88, "angle_from_the_leaving_atom": 81}, {"atoms": "Si2–C4", "group": "CH₂(Cl)", "length_ang": 1.889, "bond_order": 0.82, "charge": -0.64, "angle_from_the_leaving_atom": 79}, {"atoms": "Si2–O14", "group": "OH₂", "length_ang": 1.802, "bond_order": 0.53, "charge": -0.72, "hydrogen_bonds_accepted": 0, "angle_from_the_leaving_atom": 174}], "other_changing_bonds": [{"atoms": "O8–H37", "length_ang": 1.627, "bond_order": 0.15}, {"atoms": "O14–H33", "length_ang": 1.123, "bond_order": 0.51}, {"atoms": "O16–H33", "length_ang": 1.316, "bond_order": 0.33}]}, {"point": "the products' complex", "molecules": "SiC₃H₉OCl + H₃PO₄ + SiH₄O + 3 H₂O", "free_energy_at_25_C_kJ_per_mol": {"ωB97M-V": 36.9, "PBE0-D3(BJ)": 28.1, "r²SCAN-D4": 28.6, "LC-ωPBE-D3(BJ)": 34.3, "ωB97M-V in C-PCM": 39.8}, "energy_without_thermal_terms_by_ωB97M-V_kJ_per_mol": -22.3, "centre": "Si2", "centre's_charge": 1.58, "centre's_neighbours": [{"atoms": "Si2–O6", "group": "OH(Si), which leaves", "length_ang": 3.883, "bond_order": 0, "charge": -0.89, "hydrogen_bonds_accepted": 1}, {"atoms": "Si2–C1", "group": "CH₃", "length_ang": 1.852, "bond_order": 0.86, "charge": -0.91}, {"atoms": "Si2–C3", "group": "CH₃", "length_ang": 1.857, "bond_order": 0.84, "charge": -0.91}, {"atoms": "Si2–C4", "group": "CH₂(Cl)", "length_ang": 1.888, "bond_order": 0.78, "charge": -0.67}, {"atoms": "Si2–O15", "group": "OH", "length_ang": 1.682, "bond_order": 0.71, "charge": -0.84, "hydrogen_bonds_accepted": 2}]}], "barrier": {"at_25_C_kJ_per_mol": {"ωB97M-V": 103.6, "PBE0-D3(BJ)": 104.9, "r²SCAN-D4": 102.7, "LC-ωPBE-D3(BJ)": 102.8, "ωB97M-V in C-PCM": 118.5}, "range_over_the_methods_kJ_per_mol": 15.8, "that_range_as_percent_of_ωB97M-V's_barrier": 15, "by_ωB97M-V_it_runs": "from the separate reactants to saddle 1", "its_parts_by_ωB97M-V_kJ_per_mol": {"energy_in_a_vacuum": 82.4, "the_continuum": -33.0, "zero_point_energy": -0.6, "thermal_enthalpy": 1.5, "minus_T_times_entropy": 53.3}, "the_same_rise_by_the_structures'_B3LYP-D4_kJ_per_mol": 108.4}, "rates": [{"celsius": 25, "barrier_by_ωB97M-V_kJ_per_mol": 103.6, "log10_of_the_rate_per_second_with_1_mol_per_L_of_etchant": {"ωB97M-V": -5.4, "PBE0-D3(BJ)": -5.6, "r²SCAN-D4": -5.2, "LC-ωPBE-D3(BJ)": -5.2, "ωB97M-V in C-PCM": -8.0}, "log10_of_the_dilute_rate_constant_from_the_separate_reactants_by_ωB97M-V_L_per_mol_s": -5.4}, {"celsius": 80, "barrier_by_ωB97M-V_kJ_per_mol": 114.4, "log10_of_the_rate_per_second_with_1_mol_per_L_of_etchant": {"ωB97M-V": -4.1, "PBE0-D3(BJ)": -4.3, "r²SCAN-D4": -3.9, "LC-ωPBE-D3(BJ)": -3.9, "ωB97M-V in C-PCM": -6.3}}, {"celsius": 160, "barrier_by_ωB97M-V_kJ_per_mol": 130.3, "log10_of_the_rate_per_second_with_1_mol_per_L_of_etchant": {"ωB97M-V": -2.8, "PBE0-D3(BJ)": -2.9, "r²SCAN-D4": -2.6, "LC-ωPBE-D3(BJ)": -2.7, "ωB97M-V in C-PCM": -4.5}}], "net_reaction": {"about": "That bond's reaction with the neutral reagent, between separate molecules in the continuum with no explicit water, each at 1 mol/L but for water, which is pure. Against eight measured equilibria, ωB97M-V's net reactions are 28 kJ/mol (109%) too favourable for the four in which HF replaces a borate's OH, and 6 (47%) off on average for the rest.", "smiles": "C[Si](C)(CCl)O[SiH3] + O >> C[Si](C)(O)CCl + O[SiH3]", "free_energy_at_25_C_kJ_per_mol": {"ωB97M-V": 7.6, "PBE0-D3(BJ)": 8.1, "r²SCAN-D4": 6.5, "LC-ωPBE-D3(BJ)": 10.4, "CCSD(T)": 9.5, "ωB97M-V in C-PCM": 7.9}, "energy_without_thermal_terms_by_ωB97M-V_kJ_per_mol": 23.7}, "other_saddles_or_held_points": {"about": "These are the structures' own B3LYP-D4 energies, with no thermal terms, above the reactants' complex. None is on the paths above.", "list": [{"between": ["the reactants' complex", "an adduct"], "is_a_saddle": true, "energy_kJ_per_mol": 97.8, "changing_bonds_ang": ["Si–O 2.22", "O–H 1.11", "O–H 1.32"]}, {"between": ["the products' complex", "an adduct"], "is_a_saddle": true, "energy_kJ_per_mol": 118.3, "changing_bonds_ang": ["Si–O 1.98", "O–H 1.31", "O–H 1.12", "O–H 1.03", "O–H 1.52"]}, {"between": ["the reactants' complex", "an adduct"], "is_a_saddle": true, "energy_kJ_per_mol": 123.1, "changing_bonds_ang": ["Si–O 1.99"]}]}, "starts_in_the_search": 9361, "series": ["Si(CH₃)₂R–OSiH₃, in which what changes is the group R on the centre", "Si(CH₂Cl)(CH₃)₂–OSiH₃ with each etchant"], "structures_ang": {"the separate cluster": ["C -0.758 1.042 1.880", "Si -0.180 -0.002 0.457", "C 1.133 -1.222 0.944", "C -1.672 -0.904 -0.266", "Cl -1.213 -1.819 -1.777", "O 0.403 1.002 -0.726", "Si 1.142 1.076 -2.189", "H -1.189 0.407 2.672", "H -1.528 1.763 1.559", "H 0.085 1.605 2.314", "H 1.471 -1.816 0.081", "H 2.007 -0.701 1.368", "H 0.745 -1.917 1.708", "H -2.473 -0.210 -0.557", "H -2.088 -1.643 0.434", "H 0.132 1.167 -3.271", "H 1.990 2.292 -2.217", "H 1.993 -0.119 -2.412"], "the reactants' complex": ["C -0.153 3.939 0.905", "Si 0.128 2.133 1.217", "C 1.889 1.709 1.610", "C -0.964 1.540 2.636", "Cl -2.726 1.539 2.162", "O -0.307 1.261 -0.153", "Si -1.560 1.238 -1.249", "O 1.074 -2.537 -4.238", "O -0.239 -2.104 -0.801", "P 1.242 -1.900 -0.796", "O 1.944 -2.344 0.526", "O 2.039 -2.699 -1.870", "O 1.608 -0.386 -1.078", "O 0.704 -1.885 2.709", "O -1.707 -1.796 1.489", "O -1.441 -2.316 -3.258", "H 0.432 4.280 0.035", "H 0.166 4.523 1.784", "H -1.215 4.160 0.714", "H 2.206 2.236 2.525", "H 2.558 2.014 0.790", "H 2.010 0.627 1.775", "H -0.730 0.513 2.943", "H -0.876 2.195 3.514", "H -0.970 0.937 -2.573", "H -2.538 0.190 -0.890", "H -2.221 2.562 -1.276", "H 0.106 -2.467 -4.021", "H 1.172 -3.364 -4.735", "H 0.946 0.260 -0.711", "H -0.231 -1.763 2.394", "H 1.684 -2.641 -2.835", "H 0.968 -1.032 3.087", "H 1.456 -2.132 1.410", "H -1.264 -1.856 0.608", "H -2.201 -0.961 1.475", "H -1.100 -2.187 -2.341", "H -1.887 -1.485 -3.484"], "saddle 1": ["C 1.793 -1.206 -0.588", "Si 0.599 -0.222 -1.613", "C -0.217 -1.054 -3.056", "C -0.298 1.158 -0.685", "Cl -1.905 1.605 -1.411", "O -1.203 -1.570 -0.320", "Si -2.610 -2.323 -0.728", "O 2.231 2.205 1.467", "O -0.282 -0.821 4.521", "P 0.001 -0.388 2.988", "O -0.492 -1.549 2.173", "O -0.913 0.897 2.741", "O 1.429 0.053 2.852", "O 1.749 0.875 -2.461", "O -3.236 0.513 1.509", "O 3.210 2.147 -0.981", "H 1.307 -2.005 -0.016", "H 2.326 -0.545 0.113", "H 2.540 -1.657 -1.262", "H 0.346 -0.860 -3.983", "H -1.244 -0.689 -3.201", "H -0.254 -2.142 -2.897", "H 0.297 2.080 -0.690", "H -0.497 0.884 0.354", "H -3.277 -2.843 0.492", "H -3.519 -1.381 -1.425", "H -2.327 -3.457 -1.645", "H 1.473 2.809 1.481", "H 1.913 1.386 1.938", "H 0.081 -0.200 5.174", "H -0.935 -1.537 0.650", "H -1.814 0.719 2.341", "H 2.433 1.484 -1.810", "H 2.264 0.507 -3.200", "H -3.092 0.859 0.611", "H -3.969 1.041 1.863", "H 2.826 2.146 -0.047", "H 3.267 3.078 -1.250"], "the products' complex": ["C -0.159 2.474 2.555", "Si 0.521 0.762 2.366", "C 0.460 -0.249 3.923", "C 2.307 0.777 1.755", "Cl 2.469 1.566 0.120", "O 0.240 -2.181 -0.151", "Si 1.712 -2.925 -0.328", "O -0.163 1.130 -4.952", "O -1.085 1.176 -1.105", "P -1.831 0.139 -2.029", "O -1.030 -1.115 -2.220", "O -2.143 0.900 -3.348", "O -3.252 -0.116 -1.423", "O 1.315 -0.736 -3.628", "O -0.413 0.032 1.173", "O -3.143 -0.461 1.132", "H -1.212 2.435 2.876", "H -0.108 3.031 1.606", "H 0.411 3.032 3.316", "H 0.817 -1.276 3.739", "H -0.572 -0.305 4.307", "H 1.094 0.200 4.705", "H 2.962 1.334 2.440", "H 2.711 -0.240 1.650", "H 2.741 -1.970 -0.810", "H 1.615 -4.055 -1.285", "H 2.085 -3.423 1.016", "H 0.235 2.014 -4.907", "H 0.500 0.517 -4.538", "H -0.781 0.800 -0.222", "H -0.232 -1.837 -0.962", "H -1.354 1.017 -4.003", "H 0.527 -0.933 -3.070", "H 1.968 -0.367 -3.014", "H -2.193 -0.258 1.302", "H -0.116 -0.845 0.804", "H -3.263 -0.258 -0.408", "H -3.642 0.212 1.621"]}, "run_times": ["search by a learned potential (OrbMol-v2) plus a model of solvation (38 atoms): 1,404 s on 32 vCPUs (AMD EPYC).", "convergence of saddles, with the descents to their ends, by B3LYP-D4 in C-PCM water, in PySCF, 5 runs (38 atoms): 1,299 to 5,136 s each on 16 vCPUs (AMD EPYC, Intel Xeon).", "relaxation of the lowest candidates by B3LYP-D4 in C-PCM water, in PySCF, 2 runs (38 atoms): 1,183 to 1,240 s each on 16 vCPUs (Intel Xeon).", "vibrations by B3LYP-D4 in C-PCM water, in PySCF, 6 runs (38 atoms): 1,009 to 1,375 s each on 32 vCPUs (AMD EPYC, Intel Xeon).", "def2-TZVPD single points in PySCF, in four functionals in SMD water, and in ωB97M-V also in C-PCM and a vacuum, 5 runs (38 atoms): 1,446 to 1,632 s each on 8 vCPUs (AMD EPYC, Intel Xeon).", "search by a learned potential (OrbMol-v2) plus a model of solvation, 3 runs (15 to 20 atoms): 102 to 636 s each on 16 vCPUs (AMD EPYC, Intel Xeon).", "relaxation of the lowest candidates by B3LYP-D4 in C-PCM water, in PySCF, 4 runs (3 to 18 atoms): 17 to 383 s each on 4 vCPUs (AMD EPYC, Intel Xeon).", "vibrations by B3LYP-D4 in C-PCM water, in PySCF, 2 runs (18 to 20 atoms): 253 to 343 s each on 16 vCPUs (AMD EPYC).", "relaxation of the lowest candidates by B3LYP-D4 in C-PCM water, in PySCF (20 atoms): 182 s on 8 vCPUs (AMD EPYC).", "search by a learned potential (OrbMol-v2) plus a model of solvation, 2 runs (3 to 6 atoms): 10 to 18 s each on 4 vCPUs (AMD EPYC).", "vibrations by B3LYP-D4 in C-PCM water, in PySCF, 3 runs (3 to 15 atoms): 7 to 501 s each on 4 vCPUs (AMD EPYC, Intel Xeon).", "def2-TZVPD single points in PySCF, in four functionals in SMD water, and in ωB97M-V also in C-PCM and a vacuum, 5 runs (3 to 20 atoms): 18 to 464 s each on 4 vCPUs (AMD EPYC, Intel Xeon)."]}